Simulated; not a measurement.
{"material": "GaN with Sc on 16.7% of the cation sites, as a (0001) film at +2% biaxial strain", "series": ["GaN with n Sc on cation sites, in a cell of 48 formula units, as a film at +2% strain: the number n changes", "GaN with 8 Sc on cation sites, in a cell of 48 formula units, as a film: the strain changes", "GaN with 8 X on cation sites, in a cell of 48 formula units, as a film at +2% strain: the element X changes"], "method": "Plane-wave PAW DFT in our DFT code, with static nuclei, in a neutral periodic cell of 48 formula units, Ga40Sc8N48. Structures were searched with the learned potential PET-MAD, which also proposed the steps, and relaxed on r²SCAN+rVV10's forces at the k-point (¼, ¼, ¼). Values in r²SCAN, PBEsol and LDA are each relaxed again in that functional, on its own lattice, and HSE06's are single points on the r²SCAN+rVV10 structures. Energies, gaps and charges are taken on four k-points that include Γ, after a search for lower electronic states, which also tries spin in the main method, and in the others if the gap is narrow. A gap is between the last filled and the first empty level there, a defect's included. The smooth cutoff is centred at 570 eV, or 510 eV in HSE06. The film is a bulk cell with no surfaces, whose plane is held at this strain from the same composition's stress-free wurtzite phase (positive is tensile). Its height is free. The cations are in one fixed quasi-random arrangement. Coordinations are Hoppe's effective ones, with their weighted bond lengths. The dopants' and vacancies' sites aren't searched again in the reversed state, so it can differ in energy. Uniform reversal is a climbing elastic band on which the columns of atoms along c are held in step. The atoms are otherwise free. A barrier is its top over the starting state. That top wasn't tested for a second unstable direction, so a lower way may lie beside it. The polarisation is half the charge that a reversal moves along c, by Berry phases. Those phases, and the images' and the reversed state's energies, are at (¼, ¼, ¼). The steepest slope is the field along c at which the band's own path would run downhill throughout. Nothing is relaxed in a field, so it only estimates the intrinsic coercive field. Real films switch by nuclei and moving walls, at lower fields. The free path holds no atoms, and its barrier depends on the cell's size. It was searched with PET-MAD, on which its way between the saddles rests. The other methods have only the saddle that is highest in the main one.", "known_errors": ["The checks against measurements give mean differences, for r²SCAN+rVV10 unless another method is named. Our marks were set beforehand. A value's is in brackets, and changes between compositions or stresses have to be within 50% of their size, with 80% going the right way.", "The polarisation, against the remanent one of AlScN, AlBN, AlYN, AlGdN, GaScN and ZnMgO films: 7% off on 15 values (mark 10%); the changes are 37% off; 6 of 6 go the right way. This met our marks.", "The steepest slope of a uniform reversal's energy against its polarisation, in stress-free cells, against alloy films' coercive fields: 4.0 times as large on 9 values (mark 50%). This missed our marks. In clamped AlScN it's 6 times. Films switch by nuclei and moving walls.", "That slope's relative changes, against those of coercive fields: the changes are 39% off; 12 of 14 go the right way. This met our marks.", "Barriers have no measured values. Other dopants weren't checked, nor the effects of vacancies.", "VASP's r²SCAN+rVV10 differs by 1% on 6 barriers (of 228 meV per formula unit on average).", "In undoped crystals, on 24 barriers (of 409 meV per formula unit on average), the differences from the RPA are 3% for r²SCAN+rVV10, 4% for r²SCAN, 8% for PBEsol, 4% for LDA and 2% for HSE06.", "The free path is searched twice, the second time harder, and the lower sound one is kept. ", "Our DFT code warns that the Berry phases' mesh is coarse, but 2×2×4 k-points changed 7 polarisations by 0.2% at most.", "Another quasi-random arrangement of the dopants changed 12 uniform barriers by 4% on average, and 19 meV per formula unit at most."], "starting_state": {"r²SCAN+rVV10": {"a_A": 3.3, "c_A": 5.117, "c_over_a": 1.551, "mean_u": 0.3874, "least_and_most_buckling_of_a_column_A": [0.42, 0.61], "volume_per_cation_site_A3": 24.12, "by_element": {"Ga": {"coordination": 4.0, "bond_A": 1.969, "bader_charge_e": 1.65}, "Sc": {"coordination": 4.0, "bond_A": 2.09, "bader_charge_e": 1.91}, "N": {"coordination": 3.9, "bond_A": 1.984, "bader_charge_e": -1.69}}, "mean_stress_in_the_plane_GPa": 6.9}, "gap_eV": {"r²SCAN+rVV10": 2.4, "HSE06": 3.24}}, "uniform_reversal": {"by the layered hexagonal structure": {"motion": "Each buckled layer flattens, and buckles the other way.", "barrier_meV_per_formula_unit": {"r²SCAN+rVV10": 346.0, "r²SCAN": 350.0, "PBEsol": 325.6, "LDA": 337.2, "HSE06": 355.8}, "polarisation_uC_per_cm2": {"r²SCAN+rVV10": 117.4, "r²SCAN": 117.3, "PBEsol": 117.5, "LDA": 119.5}, "steepest_slope_as_a_field_there_and_back_MV_per_cm": {"r²SCAN+rVV10": [28.1, 28.3], "r²SCAN": [28.4, 28.6], "PBEsol": [26.4, 26.5], "LDA": [27.7, 27.9]}, "reversed_state's_energy_meV_per_formula_unit": {"r²SCAN+rVV10": 0.1, "r²SCAN": 0.1, "PBEsol": 0.1, "LDA": 0.1}, "r²SCAN+rVV10": {"anions'_mean_travel_against_the_cations_A": 1.153, "effective_charge_of_an_anion_over_that_travel_e": -3.07, "images": {"charge_switched_uC_per_cm2": [0.0, 7.2, 19.8, 37.6, 60.1, 86.3, 117.6, 148.6, 174.4, 196.9, 215.0, 227.7, 234.9], "energy_meV_per_formula_unit": [0.0, 13.9, 56.6, 126.1, 219.5, 306.0, 346.3, 306.9, 221.9, 128.4, 57.0, 14.0, 0.1], "largest_force_left_eV_per_A": 0.03}}, "top": {"r²SCAN+rVV10": {"a_A": 3.3, "c_A": 4.769, "c_over_a": 1.445, "mean_u": 0.5002, "least_and_most_buckling_of_a_column_A": [0.0, 0.0], "volume_per_cation_site_A3": 22.49, "by_element": {"Ga": {"coordination": 3.3, "bond_A": 1.899, "bader_charge_e": 1.69}, "Sc": {"coordination": 4.2, "bond_A": 2.074, "bader_charge_e": 1.89}, "N": {"coordination": 3.3, "bond_A": 1.921, "bader_charge_e": -1.73}}, "mean_stress_in_the_plane_GPa": -9.9}, "gap_eV": {"r²SCAN+rVV10": 2.16, "HSE06": 2.96}}}}, "lowest_free_path_found": {"search": "PET-MAD relaxed 10 paths, towards 1 reversed state. The one that was kept, by its r²SCAN+rVV10 top, began as the route by the layered hexagonal structure, taken by single columns. It has 18 high summits in PET-MAD, of which r²SCAN+rVV10 refined 1.", "barrier_meV_per_formula_unit": {"r²SCAN+rVV10": 91.8, "r²SCAN": 87.8, "PBEsol": 85.8, "LDA": 90.8, "HSE06": 87.0}, "r²SCAN+rVV10": {"barrier_eV_per_cell": 4.41, "barrier_over_the_lowest_uniform_one": 0.27, "columns_at_the_top": {"under a fifth of the way": 7, "on their way": 1, "over four fifths of the way": 16}}, "top": {"r²SCAN+rVV10": {"a_A": 3.3, "c_A": 5.159, "c_over_a": 1.563, "mean_u": 0.5421, "least_and_most_buckling_of_a_column_A": [-0.63, 0.64], "volume_per_cation_site_A3": 24.32, "by_element": {"Ga": {"coordination": 3.9, "bond_A": 1.96, "bader_charge_e": 1.65}, "Sc": {"coordination": 4.0, "bond_A": 2.086, "bader_charge_e": 1.91}, "N": {"coordination": 3.9, "bond_A": 1.975, "bader_charge_e": -1.7}}, "mean_stress_in_the_plane_GPa": 4.7}, "gap_eV": {"r²SCAN+rVV10": 2.22, "HSE06": 3.05}}}, "changes": {"from": "GaN with Sc on 16.7% of the cation sites, as a (0001) film at 0% biaxial strain", "the barrier to uniform reversal by the layered hexagonal structure, in meV per formula unit": {"r²SCAN+rVV10": -103.0, "r²SCAN": -95.9, "PBEsol": -99.3, "LDA": -106.4, "HSE06": -97.6, "methods_agree_on_the_sign": "yes"}, "the barrier on the lowest free path found, in meV per formula unit": {"r²SCAN+rVV10": -12.8, "r²SCAN": -11.1, "PBEsol": -11.7, "LDA": -13.3, "HSE06": -9.7, "methods_agree_on_the_sign": "yes"}, "the polarisation that reverses by the layered hexagonal structure, in μC/cm²": {"r²SCAN+rVV10": -8.8, "r²SCAN": -8.4, "PBEsol": -8.6, "LDA": -9.0, "methods_agree_on_the_sign": "yes"}}, "r²SCAN+rVV10_structure_at_the_top_by_the_layered_hexagonal_structure": {"cell_A": [[9.899, 0.0, 0.0], [0.0, 11.43, 0.0], [0.0, 0.0, 9.539]], "fractional_positions": {"Ga": "0.0029 0.0010 0.9704; 0.1658 0.2488 0.9692; 0.9999 0.1643 0.2200; 0.1663 0.4123 0.2262; 0.9937 0.9999 0.4729; 0.1596 0.2478 0.4742; 0.9962 0.1681 0.7236; 0.1611 0.4126 0.7164; 0.0043 0.5004 0.9753; 0.1652 0.7534 0.9688; 0.0055 0.6713 0.2204; 0.1644 0.9216 0.2249; 0.9954 0.5008 0.4685; 0.1617 0.7515 0.4740; 0.9978 0.6659 0.7231; 0.1609 0.9202 0.7181; 0.3294 0.0005 0.9703; 0.4972 0.2502 0.9663; 0.3306 0.1688 0.2246; 0.4969 0.4067 0.2244; 0.5047 0.2468 0.4789; 0.3301 0.1635 0.7197; 0.3308 0.4964 0.9688; 0.4988 0.7498 0.9722; 0.4984 0.9242 0.2213; 0.5044 0.7519 0.4714; 0.5035 0.9193 0.7217; 0.8347 0.2540 0.9741; 0.6659 0.1640 0.2173; 0.6725 0.9990 0.4722; 0.8321 0.2490 0.4693; 0.6708 0.1646 0.7267; 0.8371 0.4192 0.7236; 0.6661 0.5005 0.9752; 0.8385 0.7472 0.9755; 0.8374 0.9187 0.2161; 0.6698 0.4997 0.4698; 0.8352 0.7507 0.4679; 0.6743 0.6708 0.7233; 0.8362 0.9154 0.7272", "Sc": "0.3330 0.0007 0.4731; 0.5057 0.4132 0.7224; 0.3308 0.6667 0.2202; 0.3308 0.4942 0.4726; 0.3323 0.6705 0.7220; 0.6674 0.9998 0.9712; 0.8351 0.4151 0.2204; 0.6668 0.6695 0.2209", "N": "0.0006 0.0023 0.2192; 0.1633 0.2477 0.2182; 0.9964 0.1643 0.4752; 0.1510 0.4102 0.4717; 0.9969 0.0035 0.7242; 0.1644 0.2470 0.7254; 0.9979 0.1675 0.9685; 0.1674 0.4144 0.9712; 0.0118 0.5076 0.2194; 0.1621 0.7598 0.2172; 0.9993 0.6650 0.4744; 0.1541 0.9145 0.4728; 0.0006 0.5001 0.7245; 0.1560 0.7567 0.7257; 0.0029 0.6652 0.9692; 0.1670 0.9188 0.9703; 0.3311 0.0037 0.2304; 0.4994 0.2438 0.2204; 0.3316 0.1785 0.4731; 0.5127 0.4108 0.4840; 0.3317 0.9972 0.7131; 0.5002 0.2360 0.7248; 0.3320 0.1655 0.9712; 0.4977 0.4173 0.9626; 0.3340 0.4872 0.2334; 0.4972 0.7631 0.2196; 0.3329 0.6754 0.4721; 0.5121 0.9152 0.4751; 0.3243 0.4946 0.7084; 0.5124 0.7546 0.7241; 0.3317 0.6630 0.9707; 0.4885 0.9139 0.9681; 0.6681 0.9992 0.2127; 0.8332 0.2396 0.2241; 0.6685 0.1629 0.4728; 0.8327 0.4159 0.4640; 0.6716 0.9996 0.7309; 0.8320 0.2541 0.7196; 0.6675 0.1775 0.9714; 0.8360 0.4195 0.9801; 0.6535 0.4932 0.2166; 0.8443 0.7552 0.2246; 0.6686 0.6652 0.4648; 0.8329 0.9155 0.4704; 0.6796 0.5080 0.7284; 0.8365 0.7520 0.7190; 0.6681 0.6685 0.9794; 0.8444 0.9107 0.9731"}}, "run_times": ["one route's r²SCAN+rVV10 relaxations and elastic bands in our DFT code, with starts and steps from PET-MAD (96 atoms): 517 s on 8 vCPUs (AMD EPYC).", "a search for paths with PET-MAD, and its r²SCAN+rVV10 saddles in our DFT code, 2 runs (96 atoms): 2,055 to 6,075 s each on 16 vCPUs (AMD EPYC, Intel Xeon).", "r²SCAN+rVV10 single points in our DFT code, with a search for lower electronic states and Bader charges (96 atoms): 1,038 s on 8 vCPUs (Intel Xeon).", "the phases, bands and saddle relaxed again in r²SCAN, in our DFT code, with steps from PET-MAD (96 atoms): 1,242 s on 8 vCPUs (Intel Xeon).", "r²SCAN single points in our DFT code, with a search for lower electronic states (96 atoms): 771 s on 8 vCPUs (Intel Xeon).", "the phases, bands and saddle relaxed again in PBEsol, in our DFT code, with steps from PET-MAD (96 atoms): 384 s on 8 vCPUs (AMD EPYC).", "PBEsol single points in our DFT code, with a search for lower electronic states (96 atoms): 156 s on 8 vCPUs (Intel Xeon).", "the phases, bands and saddle relaxed again in LDA, in our DFT code, with steps from PET-MAD (96 atoms): 1,002 s on 8 vCPUs (Intel Xeon).", "LDA single points in our DFT code, with a search for lower electronic states (96 atoms): 126 s on 8 vCPUs (Intel Xeon).", "HSE06 single points in our DFT code, with a search for lower electronic states (96 atoms): 1,315 s on 16 vCPUs (AMD EPYC).", "r²SCAN+rVV10 single points in our DFT code, with a search for lower electronic states and Berry phases (96 atoms): 698 s on 16 vCPUs (Intel Xeon).", "r²SCAN single points in our DFT code, with a search for lower electronic states and Berry phases (96 atoms): 1,079 s on 8 vCPUs (Intel Xeon).", "PBEsol single points in our DFT code, with a search for lower electronic states and Berry phases (96 atoms): 217 s on 8 vCPUs (Intel Xeon).", "LDA single points in our DFT code, with a search for lower electronic states and Berry phases (96 atoms): 188 s on 8 vCPUs (Intel Xeon)."]}